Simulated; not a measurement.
{"formula": "La2MgRh3As4", "space_group": "P-4m2", "property": "Bader charges", "method": {"name": "r²SCAN, with Bader's analysis of the density", "program": "our DFT code", "known_error": "In our tests on over 100 crystals, our DFT code's and VASP's mean charges of an element differed by 0.01 e in the median, and by about 0.3 e at most, in perchlorates, where our DFT code's match a calculation with all the electrons."}, "notes": ["Sites are numbered by element in the order of the structure's list, and are given only where an element's atoms differ by 0.05 e or more.", "A Bader charge is not an oxidation state: in a salt it's usually smaller, and in an alloy it also counts how the atoms share the space.", "Our own script averages the atoms' charges, and gives any maximum of the density on a bond between two like atoms of a non-metal or metalloid to those atoms.", "Electrons between the atoms, as in an electride, count as an atom's unless the density has a maximum there."], "structure": {"cell": {"a": 4.338, "c": 10.309}, "sites": [["La", "2g", 0, 0.5, 0.2646], ["Mg", "1a", 0, 0, 0], ["Rh", "1b", 0.5, 0.5, 0], ["Rh", "2g", 0, 0.5, 0.6122], ["As", "1c", 0.5, 0.5, 0.5], ["As", "1d", 0, 0, 0.5], ["As", "2g", 0, 0.5, 0.8541]], "relaxed_in": "r²SCAN", "starting_structure": "a calculated one from the Alexandria database"}, "values": {"mean_charges_e": {"La": 1.58, "Mg": 1.6, "Rh": -0.63, "As": -0.72}, "charges_of_unlike_sites_e": {"Rh1": -0.76, "Rh2": -0.57, "As1": -0.23, "As2": -0.24, "As3": -1.2}, "mean_basin_volumes_Å3": {"La": 21.6, "Mg": 6.0, "Rh": 19.8, "As": 21.3}}, "ground_state": {"method": "r²SCAN", "program": "our DFT code", "energy_above_hull_meV_per_atom": 74, "magnetic_order": "none"}, "run_times": {"this_property": ["Our DFT code, r²SCAN single point with Bader charges (10 atoms, 432 k-points): 41 s on 4 vCPUs (AMD EPYC)."]}}